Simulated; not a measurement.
{"formula": "NaVSi2O6", "space_group": "C2/c", "property": "surface energy and band edges", "of": {"face": "(1 0 0)", "terminations": ["O, with O at 0.09 Å and Si at 0.65 Å beneath it as cut", "O, with NaV at 1.08 Å beneath it as cut"]}, "method": {"name": "r²SCAN+U (U = 1 eV on V) on a slab", "program": "dft"}, "notes": ["The cut parts a slightly buckled plane of atoms, and a face that ends in the whole plane can have very different values.", "The cut breaks 13.0 Na–O (2.39 to 2.80 Å), 4.3 Si–O (1.63 Å) and 4.3 V–O (1.95 Å) bonds per nm², for the two new faces together.", "The slab's two sides differ, so its energy and stress are their means, and any pair of numbers is in the order of the terminations.", "With a U, the d or f electrons at a face may have several states, and no other was sought.", "The slab is bare and stoichiometric. A learned potential (PET-OMat) chose its cut.", "The remaining notes are on the crystal's structure and ground state.", "In our tests on oxides, the gap in r²SCAN with a U missed measured ones by 0.5 eV on average, and was about as often too wide as too narrow.", "r²SCAN+U can choose the wrong magnetic order, or give one to a crystal that really has none."], "caution": "Some of these results are doubtful; see the notes after them.", "values": {"mean_surface_energy_J_per_m2": null, "ionisation_energy_eV": null, "electron_affinity_eV": null}, "structure": {"cell": {"a": 9.657, "b": 8.72, "c": 5.303, "beta": 106.69}, "sites": [["Na", "4e", 0, 0.199, 0.25], ["V", "4e", 0, 0.5935, 0.25], ["Si", "8f", 0.2078, 0.091, 0.7581], ["O", "8f", 0.1165, 0.4189, 0.1479], ["O", "8f", 0.1372, 0.2573, 0.6904], ["O", "8f", 0.1475, 0.01, 0.9852]], "relaxed_in": "r²SCAN+U (U = 1 eV on V)", "starting_structure": "a measured one from the Crystallography Open Database", "slab": {"atoms": 100, "thickness_A": 23.1, "surface_cell": {"a": 5.3, "b": 8.72, "gamma": 90.0}}}, "ground_state": {"method": "r²SCAN+U", "program": "dft", "energy_above_hull_meV_per_atom": 0, "magnetic_order": "antiferromagnetic"}, "notes_on_the_results": {"notes": ["As cut, the slab has an electric field inside, from a polar cut or from charge that passes between its sides, and it wasn't relaxed. Another termination of this face needn't have one. Such a field tilts a slab's levels, and makes its energy depend on its thickness. So its figures are unreliable, and none is given as a value."], "on_the_method": {"known_error": "None applies, since it gives no value."}}, "run_times": {"this_property": ["The learned potential PET-OMat, first guess at the structure, which DFT may not use (20 atoms): 9 s on 4 vCPUs (Intel Xeon).", "The learned potential PET-OMat, screening and relaxations of candidate slabs, 4 runs: from 1.9 min (at most 96 atoms, 1 face) to 13 min (at most 200 atoms, 4 faces) on 16 vCPUs, summing to 24 min.", "r²SCAN+U relaxation in a fixed cell, 9 runs (spin-polarised): from 17 s (20 atoms, 72 k-points, 5 steps) to 4.4 min (100 atoms, 8 k-points, cell with vacuum, 7 steps) on 16 vCPUs, summing to 20 min.", "r²SCAN+U single point, 15 runs (spin-polarised): from 14 s (20 atoms, 4×4×4 k-mesh) to 32 min (100 atoms, 77 k-points, cell with vacuum) on 16 vCPUs, summing to 53 min.", "r²SCAN+U single point with band energies, 3 runs (spin-polarised, cell with vacuum): from 2.3 min (100 atoms, 12 k-points, bands at 29 k-points) to 5.6 min (100 atoms, 12 k-points, bands at 20 k-points) on 16 vCPUs, summing to 12 min.", "r²SCAN+U single point with band energies (20 atoms, 36 k-points, bands at 1 k-point, spin-polarised): 37 s on 4 vCPUs (Intel Xeon).", "HSE06 single point with band energies (20 atoms, 36 k-points, bands at 3 k-points, spin-polarised): 97 s on 16 vCPUs (Intel Xeon).", "HSE06 single point, 3 runs (spin-polarised, cell with vacuum): from 34 min (60 atoms, 6 k-points) to 1.8 h (60 atoms, 4 k-points) on 16 vCPUs, summing to 3.3 h.", "Together these used 82 vCPU-hours.", "These runs were for 4 cuts of its faces together."]}}